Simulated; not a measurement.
{"step": "CH2NH2* → CHNH2* + H*", "face": "Pt(111)", "about": "Part of a network of reactions for the thermal atomic layer deposition of Pt on itself. The slab was cut from the crystal at rev-vdW-DF2's lattice (a = 3.954 Å), and is 6.8 Å thick, with its lowest 50% of atoms held. In rev-vdW-DF2's tests of this slab with Cl, CO and an adatom, a finer k-mesh than the energies' moved an energy of adsorption by up to 0.02 eV (1.5%), a wider cell (where the site was the same) by 0.03 eV (1.7%), and more held layers by 0.04 eV (2.7%), where the percentages are of those energies' mean size.", "method": "Plane-wave PAW DFT in our DFT code. rev-vdW-DF2 made the structures and vibrations, from starts that learned potentials proposed, and r²SCAN+rVV10, optB88-vdW and RPBE are single points on those structures. optB88-vdW is close kin to rev-vdW-DF2, so their agreement shows little, and RPBE has no dispersion, so it binds large fragments too weakly. A star marks what is adsorbed. Each fragment is alone in its cell on a clean face, where a film that grows is crowded and rough. Energies are electronic, with no zero-point energy unless they say so. The slab is Pt76, with its lowest 38 atoms held, in a cell of 1.29 nm² by 25 Å, with a dipole correction. Its k-mesh is 2×2 shifted for structures and 3×3 shifted for energies, which are extrapolated from a Gaussian smearing of 0.2 eV. Each energy had a search for lower electronic states. rev-vdW-DF2's also tested for a magnet, and the other methods have spin only where it found one. Wavenumbers are with the slab held still, so by the reduced mass the stretch of a bond to one of its atoms is too low, by up to about half where that atom is much the lighter. Reactants and products are each at their lowest found, and apart, from runs that aren't among those timed here. Atoms count as bonded within 1.22 times the sum of their covalent radii plus 0.1 Å, and hollows of different stacking aren't told apart.", "search": "The learned potential PET-MAD began 18 scans and 40 guesses with the bonds half made, and refined the lowest, which it also tried at 24 other places. Another learned potential climbed from 32 copies of the lowest tops. DFT tried 1 of the lowest paths, and a lower one may exist. Moves between sites and conformers are taken to be faster than the step. One calculator jumped between all these structures, which is the likely cause of any warning on its trajectory's energy.", "known_errors": ["Against 15 barriers of small molecules on Ru, Rh, Ir and NiAl, derived from measurements (three are those of functionals that match molecular beams, one of them RPBE), the mean absolute error was 0.41 eV (46% of the mean size) in rev-vdW-DF2, 0.50 (55%) in r²SCAN+rVV10, 0.35 (39%) in optB88-vdW and 0.16 (18%) in RPBE. On average rev-vdW-DF2 put the 7 from the gas 0.56 eV (77%) too low, the 5 splittings on the surface 0.29 eV (31%) too low and the 3 recombinations 0.28 eV (22%) too high. In rev-vdW-DF2, 29 differences between them of over 0.2 eV (0.87 on average) were 58% off, and 86% had the right sign. So rev-vdW-DF2 missed our pass mark (0.2 eV and 25%, with differences under 50% off and 85% right in sign). RPBE met it. Trends between faces are barely tested. No measured case had a halogen, a precursor or a large ligand, or was on Mo or a silicide.", "A random 162 steps were searched again on PET-MAD alone, about three times as hard and from another seed. In rev-vdW-DF2 its top was over 0.1 eV lower (about 14% of a typical barrier) in 24, and that much higher in 11. Only 10 of the lower ones were converged saddles that lead to the products, and those were at most 0.5 eV lower.", "As a test of the program alone, VASP made r²SCAN+rVV10 single points on the same structures for 1099 steps of smaller fragments without spin. Its barriers differed from our DFT code's by a mean 0.004 eV (0.6% of their mean size), and by at most 0.03."], "outcome": "The top is a saddle that was converged on DFT's forces, with a negative curvature along its mode. DFT relaxations from its two sides gave the structures before and after it. Those could stop at 0.05 eV/Å, so either may be a shelf and no true minimum.", "top_above_the_reactants_eV": {"rev-vdW-DF2": 0.82, "r²SCAN+rVV10": 0.73, "optB88-vdW": 0.95, "RPBE": 0.98, "range": "0.25 eV, 29% of their mean size (0.22 eV without RPBE)"}, "reaction_energy_eV": {"rev-vdW-DF2": 0.02, "r²SCAN+rVV10": -0.12, "optB88-vdW": 0.15, "RPBE": 0.18, "range": "0.30 eV, 255% of their mean size (0.27 eV without RPBE)", "signs": "differ"}, "rates": {"about": "By transition-state theory, at kT/h over the highest in free energy of the top and the two sides, with no tunnelling, diffusion or count of equivalent paths. Where two fragments meet, a constant is per site, and is to be multiplied by both coverages. The adsorbate's atoms vibrate harmonically on a rigid slab, with imaginary modes and those under 50 cm⁻¹ raised to that, which understates the entropy of what is loosely bound.", "°C": [200, 300, 400], "forward": {"rev-vdW-DF2_zero_point_change_to_the_top_eV": -0.15, "rev-vdW-DF2_prefactor_over_the_top_at_300_°C_per_s": "3.3e+12", "log10_rate_constant_per_s": {"rev-vdW-DF2": [5.3, 6.6, 7.5], "r²SCAN+rVV10": [6.3, 7.4, 8.2], "optB88-vdW": [4.0, 5.5, 6.6], "RPBE": [3.6, 5.2, 6.4], "range": [2.7, 2.2, 1.8], "range_without_RPBE": [2.3, 1.9, 1.6]}}, "backward": {"rev-vdW-DF2_zero_point_change_to_the_top_eV": 0.03, "rev-vdW-DF2_prefactor_over_the_top_at_300_°C_per_s": "9.7e+12", "log10_rate_constant_per_s": {"rev-vdW-DF2": [4.1, 5.7, 6.8], "r²SCAN+rVV10": [3.6, 5.3, 6.4], "optB88-vdW": [4.2, 5.7, 6.8], "RPBE": [4.1, 5.7, 6.8], "range": [0.6, 0.4, 0.4], "range_without_RPBE": [0.6, 0.4, 0.4]}}}, "in_rev-vdW-DF2": {"apart": {"CH2NH2*": "C to 1 Pt; N to 1 Pt", "CHNH2*": "C to 2 Pt; N to 1 Pt", "H*": "H to 3 Pt"}, "along_the_path": {"before": {"eV_against_the_top_on_the_structures_mesh": -0.83, "parting_C1–H2_Å": 1.1, "bonded": "C to 1 Pt; N to 1 Pt"}, "top": {"eV_against_the_top_on_the_structures_mesh": 0.0, "parting_C1–H2_Å": 1.49, "bonded": "C to 2 Pt; H to 1 Pt; N to 1 Pt"}, "after": {"eV_against_the_top_on_the_structures_mesh": -0.68, "parting_C1–H2_Å": 2.95, "bonded": "C to 2 Pt; H to 2 Pt; N to 1 Pt"}}, "at_the_top": {"bonds_to_the_slab_Å": {"C1–Pt(s)": [2.05, 2.17], "H2–Pt(s)": [1.64], "N4–Pt(s)": [2.12]}, "own_bonds_Å": {"C1–H3": 1.1, "C1–N4": 1.48, "N4–H5": 1.03, "N4–H6": 1.03}, "bader_charge_e": 0.14, "bader_charges_e": {"C1": 0.13, "H2": 0.05, "H3": 0.08, "N4": -0.93, "H5": 0.4, "H6": 0.4}, "work_function_eV": {"clean": 5.95, "with_it": 4.98}, "d_band_centre_of_the_bonded_atoms_when_clean_eV": -2.18, "largest_move_of_a_slab_atom_Å": 0.18, "wavenumbers_cm-1": "791i 201 261 359 416 557 624 674 934 966 1008 1122 1205 1539 1943 2955 3304 3390", "structure_Å": "C1 0.00 0.00 1.61; H2 1.39 0.53 1.76; H3 0.19 -0.67 2.47; N4 -0.83 1.17 1.96; H5 -0.33 1.90 2.49; H6 -1.68 0.89 2.46; Pt(s) -0.86 -1.08 0.09; Pt(s) 1.47 0.60 0.13; Pt(s) -1.32 1.87 0.02"}}, "run_times": ["a search for a fragment's poses with the learned potential PET-MAD (82 atoms): 133 s on 16 vCPUs (AMD EPYC).", "a search for a step's saddles with the learned potential PET-MAD (82 atoms): 912 s on 16 vCPUs (AMD EPYC).", "rev-vdW-DF2 search for a saddle and its ends in our DFT code, with the learned potential PET-MAD choosing the steps (82 atoms): 864 s on 16 vCPUs (AMD EPYC).", "rev-vdW-DF2 relaxation of a slab in our DFT code (76 atoms): 85 s on 16 vCPUs (Intel Xeon).", "rev-vdW-DF2 single point on a slab in our DFT code, with a search for lower electronic states, 3 runs (76 to 82 atoms): 26 to 880 s each on 16 vCPUs (AMD EPYC, Intel Xeon).", "r²SCAN+rVV10 single point on a slab in our DFT code, with a search for lower electronic states, 2 runs (76 to 82 atoms): 201 to 489 s each on 16 vCPUs (AMD EPYC, Intel Xeon).", "optB88-vdW single point on a slab in our DFT code, with a search for lower electronic states, 2 runs (76 to 82 atoms): 77 to 106 s each on 16 vCPUs (AMD EPYC).", "RPBE single point on a slab in our DFT code, with a search for lower electronic states, 2 runs (76 to 82 atoms): 59 to 88 s each on 16 vCPUs (Intel Xeon).", "searches for saddles and their ends with a learned potential, and not DFT (82 atoms): 21 s on one shared H100.", "rev-vdW-DF2 force constants of an adsorbate by finite differences in our DFT code (82 atoms): 880 s on 16 vCPUs (AMD EPYC)."]}